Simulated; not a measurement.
{"formula": "TlAsO2", "space_group": "Cc", "property": "band gap", "method": {"name": "HSE06, without phonons or spin–orbit coupling, but for the values that name the coupling", "program": "dft", "known_error": "In our tests on 150 semiconductors to which it gave 1 to 4 eV, HSE06 missed the measured gap by 0.3 eV on average, and was up to about 1 eV too narrow in ionic ones."}, "notes": ["The change that spin–orbit coupling makes to the gap is from HSE06 made self-consistent with it.", "In our tests on 16 gaps under 4 eV, HSE06 with the coupling was 0.2 eV narrower than measured on average, and it can be 1 eV narrower in an ionic crystal.", "Coordinates of k are in the reciprocal axes of the conventional cell."], "caution": "The crystal's structure or ground state is in some doubt; see the notes after the results.", "structure": {"cell": {"a": 12.633, "b": 5.181, "c": 4.737, "beta": 108.98}, "sites": [["Tl", "4a", 0, 0.2508, 0], ["As", "4a", 0.2359, 0.2855, 0.7375], ["O", "4a", 0.0957, 0.2193, 0.5798], ["O", "4a", 0.2346, 0.3798, 0.1094]], "relaxed_in": "r²SCAN+rVV10", "starting_structure": "a calculated one, made by putting other elements into a structure from the Materials Project or the Crystallography Open Database and relaxing it with the learned potential PET-OMat"}, "values": {"band_gap_eV": 3.17, "gap_type": "indirect", "valence_top_at": "zone-boundary point k = (0.5, 0.5, 0)", "conduction_bottom_at": "zone-boundary point k = (0.5, 0.5, −0.5)", "least_direct_gap_eV": 3.52, "least_direct_gap_at": "zone-boundary point k = (0.5, 0.5, −0.5)", "band_gap_with_spin_orbit_eV": 3.06, "least_direct_gap_with_spin_orbit_eV": 3.4}, "ground_state": {"method": "r²SCAN+rVV10", "program": "dft", "energy_above_hull_meV_per_atom": 0, "band_gap_eV": 2.59, "band_gap_with_spin_orbit_eV": 2.47, "magnetic_order": "none"}, "notes_on_the_results": {"notes": ["The remaining notes are on the crystal's structure and ground state.", "Learned potentials relaxed some other structures of this formula and put them higher, and DFT didn't calculate them, so one may still be lower."]}, "run_times": {"this_property": ["HSE06 single point with band energies, 2 runs (8 atoms): 16 s (30 k-points, bands at 4 k-points) and 25 s (60 k-points, bands at 3 k-points) on 16 vCPUs.", "HSE06+SOC single point with band energies (8 atoms, 30 k-points, bands at 4 k-points): 93 s on 16 vCPUs (AMD EPYC).", "Together these used 36 vCPU-minutes."]}}